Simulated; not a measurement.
{"formula": "In4Sn3O12", "space_group": "P1", "property": "surface energy and band edges", "of": {"face": "(-3 2 1)", "terminations": ["In2Sn2O6, with In2SnO5 at 0.28 Å beneath it as cut", "O, with In2SnO5 at 0.23 Å beneath it as cut"]}, "method": {"name": "r²SCAN on a slab, with HSE06 for the band edges that are marked so", "program": "dft", "known_error": "We haven't tested such a face's values against measurement."}, "notes": ["The slab's two sides differ, so its energy and stress are their means, and any pair of numbers is in the order of the terminations.", "The slab is bare and stoichiometric. A learned potential (PET-OMat) chose its cut and starting positions, from which r²SCAN relaxed it, with its middle held. A reconstruction may have been missed.", "The values leave out spin–orbit coupling.", "The remaining notes are on the crystal's structure and ground state.", "The gap of an oxide of Zn, Cd, In or tetravalent Sn in r²SCAN is often half the real one."], "caution": "Some of these results are doubtful; see the notes after them.", "values": {"mean_surface_energy_J_per_m2": 1.45, "ionisation_energy_eV": null, "electron_affinity_eV": null, "mean_tensile_surface_stress_averaged_over_directions_N_per_m": 1.8, "outer_atoms_move_out_from_slab_middle_A": [{"O": {"least": -0.19, "greatest": 0.53}, "In": {"least": -0.27, "greatest": -0.17}, "Sn": {"least": -0.25, "greatest": -0.06}}, {"O": -0.07}]}, "structure": {"cell": {"a": 6.184, "b": 6.242, "c": 6.273, "alpha": 99.47, "beta": 99.46, "gamma": 99.46}, "sites": [["In", "1a", 0, 0, 0], ["In", "1a", 0.0924, 0.5525, 0.2547], ["In", "1a", 0.5343, 0.2897, 0.18], ["In", "1a", 0.7058, 0.8153, 0.4666], ["Sn", "1a", 0.2558, 0.0831, 0.5444], ["Sn", "1a", 0.3968, 0.6902, 0.8627], ["Sn", "1a", 0.7922, 0.3746, 0.7243], ["O", "1a", 0.0781, 0.5859, 0.9063], ["O", "1a", 0.2159, 0.2647, 0.294], ["O", "1a", 0.3022, 0.7595, 0.5544], ["O", "1a", 0.3403, 0.0032, 0.9568], ["O", "1a", 0.4521, 0.373, 0.7511], ["O", "1a", 0.478, 0.6252, 0.1739], ["O", "1a", 0.574, 0.105, 0.4609], ["O", "1a", 0.7147, 0.7684, 0.8058], ["O", "1a", 0.8106, 0.2736, 0.0248], ["O", "1a", 0.8144, 0.4975, 0.4479], ["O", "1a", 0.9856, 0.1179, 0.6822], ["O", "1a", 0.9841, 0.8667, 0.2874]], "relaxed_in": "r²SCAN", "starting_structure": "a calculated one from the Materials Project", "slab": {"atoms": 171, "thickness_A": 16.1, "surface_cell": {"a": 8.84, "b": 14.9, "gamma": 78.2}}}, "ground_state": {"method": "r²SCAN", "program": "dft", "energy_above_hull_meV_per_atom": 40, "magnetic_order": "none"}, "notes_on_the_results": {"notes": ["Once relaxed, the slab seems to have an electric field inside, which tilts its levels from one face to the other. So its levels are unreliable, and aren't given as values.", "Relaxing moves O atoms by up to 1.2 Å, so the values are of a face that has rearranged, and may no longer end as it was cut.", "The cut breaks 10.1 In–O (2.10 to 2.62 Å) and 7.7 Sn–O (2.03 to 2.57 Å) bonds per nm², besides 0.8 In–O (2.70 Å) contacts, for the two new faces together."]}, "run_times": {"this_property": ["The learned potential PET-OMat, first guess at the structure, which DFT may not use (19 atoms): 10 s on 4 vCPUs (AMD EPYC).", "The learned potential PET-OMat, screening and relaxations of candidate slabs, 5 runs (at most 128 atoms): from 80 s (1 face) to 12 min (21 faces) on 16 vCPUs (AMD EPYC), summing to 20 min.", "r²SCAN single point, 25 runs: from 8 s (19 atoms, 81 k-points) to 12 min (171 atoms, 28 k-points, cell with vacuum) on 16 vCPUs, summing to 59 min.", "r²SCAN single point, 2 runs (19 atoms): 20 s (56 k-points) and 26 s (72 k-points) on 4 vCPUs (AMD EPYC).", "r²SCAN relaxation in a fixed cell, 6 runs (cell with vacuum): from 49 s (76 atoms, 6 k-points, 6 steps) to 3.1 min (171 atoms, 4 k-points, 6 steps) on 16 vCPUs (AMD EPYC), summing to 11 min.", "r²SCAN single point with band energies, 3 runs (cell with vacuum): from 3.1 min (114 atoms, 8 k-points, bands at 17 k-points) to 6.0 min (171 atoms, 6 k-points, bands at 17 k-points) on 16 vCPUs (AMD EPYC), summing to 13 min.", "r²SCAN single point with band energies, 2 runs (19 atoms, bands at 1 k-point): 13 s (36 k-points) and 20 s (48 k-points) on 4 vCPUs (AMD EPYC).", "HSE06 single point with band energies (19 atoms, 48 k-points, bands at 1 k-point): 44 s on 16 vCPUs (AMD EPYC).", "HSE06 single point, 2 runs (114 atoms, 2 k-points, cell with vacuum): 37 to 58 min each on 32 vCPUs.", "HSE06 single point (76 atoms, 2 k-points, cell with vacuum): 14 min on 16 vCPUs (AMD EPYC).", "Together these used 82 vCPU-hours.", "These runs were for 5 cuts of its faces together."]}}